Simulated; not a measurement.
{"formula": "Cs2MnRhH6", "space_group": "P-3m1", "property": "a calculation that gave no result", "of": {"calculation": "magnetocrystalline anisotropy", "settings": {"functional": "r2SCAN", "self-consistent": false}}, "method": {"name": "magnetocrystalline anisotropy, for the crystal as relaxed in r²SCAN", "program": "dft"}, "notes": ["The remaining notes are on the crystal's structure and ground state.", "r²SCAN can give a metal moments that are too large, or that the real one lacks, and can choose the wrong order."], "caution": "The crystal's structure or ground state is in some doubt; see the notes after the results.", "structure": {"cell": {"a": 6.431, "c": 5.075}, "sites": [["Cs", "2d", "1/3", "2/3", 0.2758], ["Mn", "1a", 0, 0, 0], ["Rh", "1b", 0, 0, 0.5], ["H", "6i", 0.1209, 0.8791, 0.7155]], "relaxed_in": "r²SCAN", "starting_structure": "a calculated one, made by putting other elements into a structure from the Materials Project or the Crystallography Open Database and relaxing it with the learned potential PET-OMat"}, "ground_state": {"method": "r²SCAN", "program": "dft", "energy_above_hull_meV_per_atom": 45, "magnetic_order": "ferrimagnetic"}, "notes_on_the_results": {"notes": ["The anisotropy is not settled, since the spins' response to spin–orbit coupling comes out unstable. An unstable response may be the method's fault, or the calculated collinear order may be no minimum.", "The remaining notes are on the crystal's structure and ground state.", "In its magnetic order, a distortion strains the crystal by up to 0.4% and shifts atoms by up to 0.04 Å, which is averaged out in the structure that is given."]}, "run_times": {"this_calculation": ["r²SCAN single point with force-theorem magnetic anisotropy, stopped by an error, 3 runs (20 atoms, 135 k-points, spin-polarised): 1.9 to 3.4 min each on 16 vCPUs (Intel Xeon), summing to 7.4 min."]}}